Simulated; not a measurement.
{"formula": "VIr3", "space_group": "Pm-3m", "property": "vacancy", "of": {"defect": "V vacancy", "charge": 0}, "method": {"name": "r²SCAN supercell, relaxed in a fixed cell", "program": "dft", "known_error": "In 25 pure metals the vacancy's energy was 0.3 eV from the measured one on average and up to 1.1 eV off; no alloy or metallic compound was checked, and of magnetic compounds only two oxides, whose O vacancies were 0.3 and 0.9 eV too high."}, "notes": ["It is in a supercell of 48 atoms that repeats every 9.3 Å.", "In the compound the chemical potential of V is at most its element's, and wherever it is lower, the vacancy costs less by as much.", "The values leave out spin–orbit coupling.", "The remaining notes are on the crystal's structure and ground state.", "A real form can lie above another if it is made at high pressure or temperature. DFT can also misrank two forms, as r²SCAN puts rutile above anatase, and hcp Co above bcc."], "caution": "The crystal's structure or ground state is in some doubt; see the notes after the results.", "values": {"formation_energy_with_its_atom_put_in_its_element_eV": 3.51, "the_same_with_no_atom_moved_eV": 3.59, "element_as": "bcc V (space group Im-3m)", "change_of_net_moment_muB": 0.0}, "structure": {"cell": {"a": 3.81}, "sites": [["V", "1a", 0, 0, 0], ["Ir", "3c", 0, 0.5, 0.5]], "relaxed_in": "r²SCAN", "starting_structure": "a measured one from the Crystallography Open Database"}, "ground_state": {"method": "r²SCAN", "program": "dft", "energy_above_hull_meV_per_atom": 19, "magnetic_order": "none"}, "notes_on_the_results": {"notes": ["Relaxing moves the nearest atoms: 12 Ir by 0.01 Å outwards on average.", "A learned potential (PET-OMat) gave DFT its first guess, and found no other low minimum by pushing the atoms around this vacancy.", "The remaining notes are on the crystal's structure and ground state.", "The crystal lies 19 meV per atom above another structure of this formula, one from the Materials Project in space group P6_3/mmc."]}, "run_times": {"this_property": ["The learned potential PET-OMat, relaxations of a supercell with a vacancy (47 atoms, 1 defect position): 24 s on 16 vCPUs (AMD EPYC).", "r²SCAN relaxation in a fixed cell, 2 runs (3×3×3 k-mesh, 4 steps): 27 s (47 atoms) and 27 s (48 atoms) on 16 vCPUs (AMD EPYC).", "r²SCAN single point, 5 runs: from 19 s (47 atoms, 3×3×3 k-mesh) to 1.8 min (47 atoms, 240 k-points) on 16 vCPUs (AMD EPYC), summing to 4.0 min.", "r²SCAN single point (4 atoms, 324 k-points): 7 s on 4 vCPUs (AMD EPYC).", "Together these used 85 vCPU-minutes.", "Its runs, timed or not, include those on the perfect crystal, but not any shared ones behind its element's energy."]}}